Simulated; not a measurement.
{"formula": "HfReSi", "space_group": "P-62m", "property": "relaxed structure and formation energy", "method": {"name": "r²SCAN", "program": "our DFT code", "known_error": "On alloys and other crystals with few anions or none in our tests, it missed measured formation enthalpies by 0.05 eV per atom and volumes by 1.5% on average. Its competing phases and elements may have used one too. Put on one zero, their energies agreed within 0.13 meV per atom in nine of ten, but about one magnetic run in fifty ended in another state."}, "notes": ["A learned potential took the relaxation's first steps, and DFT finished it. No distortion of lower symmetry was looked for, except any that an order of spins or orbitals brings, so the crystal may be unstable against one.", "The values with spin–orbit coupling rest on a further run, with no atom moved. All the others leave it out. In our tests on six compounds, our DFT code and VASP differed by 0.01 eV per atom on average in the coupling's effect on the formation energy.", "The hull is built from a list of measured and predicted phases of these elements, in the same method. Most of those were relaxed by a learned potential and then loosely by DFT, which in a few left the potential's cell as it was.", "In our tests the cohesive energies of 22 transition metals missed by 0.4 eV per atom on average, and a compound carries its elements' errors in proportion.", "The states at the Fermi level are averaged over about 0.1 eV.", "A label such as Si1 counts that element's sites, in the structure's order.", "The formation energy is relative to hcp Hf, hcp Re and diamond Si."], "structure": {"cell": {"a": 6.936, "c": 3.382}, "sites": [["Hf", "3f", 0.4027, 0, 0], ["Re", "3g", 0.7445, 0, 0.5], ["Si", "1a", 0, 0, 0], ["Si", "2d", "1/3", "2/3", 0.5]], "relaxed_in": "r²SCAN", "before_relaxation": {"source": "a calculated one from the Materials Project", "space_group": "P-62m", "cell": {"a": 6.967, "c": 3.405}, "sites": [["Hf", "3f", 0.4046, 0, 0], ["Re", "3g", 0.744, 0, 0.5], ["Si", "1a", 0, 0, 0], ["Si", "2d", "1/3", "2/3", 0.5]]}}, "values": {"formation_energy_eV_per_atom": -0.841, "energy_above_hull_meV_per_atom": 0, "cohesive_energy_eV_per_atom": 7.03, "band_gap_eV": 0.0, "states_at_fermi_level_per_eV_per_atom": 0.22, "unenhanced_sommerfeld_coefficient_mJ_per_K2_per_mol_of_atoms": 0.52, "density_g_per_cm3": 13.89, "volume_Å3_per_atom": 15.65, "magnetic_order": "none", "formation_energy_with_spin_orbit_eV_per_atom": -0.827, "band_gap_with_spin_orbit_eV": 0.0, "states_at_fermi_level_with_spin_orbit_per_eV_per_atom": 0.24, "dimensions_of_bonding": 3, "is_polar": false, "nearest_neighbours_Å": {"Re–Si": 2.45, "Hf–Si": 2.71}, "neighbours": {"Hf": "5 Si (4 at 2.71 and 1 at 2.79 Å), 6 Re (2 at 2.91 and 4 at 2.98 Å) and 2 Hf at 3.38 Å", "Re": "4 Si (2 at 2.45 and 2 at 2.62 Å), 6 Hf (2 at 2.91 and 4 at 2.98 Å) and 2 Re at 3.07 Å", "Si1": "6 Re at 2.45 Å and 3 Hf at 2.79 Å", "Si2": "3 Re at 2.62 Å and 6 Hf at 2.71 Å"}, "shortest_distances_of_other_pairs_Å": {"Si–Si": 3.38}, "lowest_mixture_of_other_formulas": [{"formula": "HfReSi2", "space_group": "Pbam", "share_of_atoms": 0.444, "formation_energy_eV_per_atom": -0.623, "structure_is_from": "the Materials Project"}, {"formula": "HfRe2", "space_group": "P6_3/mmc", "share_of_atoms": 0.333, "formation_energy_eV_per_atom": -0.443, "structure_is_from": "the Materials Project"}, {"formula": "HfSi", "space_group": "Pnma", "share_of_atoms": 0.222, "formation_energy_eV_per_atom": -0.857, "structure_is_from": "the Materials Project"}], "energy_above_that_mixture_meV_per_atom": -226}, "notes_on_the_results": {"notes": ["Learned potentials relaxed some other structures of this formula and put them higher, and DFT didn't calculate them. The nearest is in space group Pnma, and is estimated to lie about 140 meV per atom higher.", "The relaxed crystal is itself among the listed phases, one from the Materials Project, and the Materials Project or the COD lists a sample in its space group.", "No lower state came from starting with parallel spins."]}, "run_times": {"relaxation_and_ground_state": ["Our DFT code, r²SCAN single point, 3 runs (9 atoms): from 8 s (275 k-points, spin-polarised, light settings) to 15 s (275 k-points, light settings) on 4 vCPUs, summing to 35 s.", "Our DFT code, r²SCAN single point (9 atoms, 275 k-points, spin-polarised, light settings): 3 s on one H100 GPU.", "Our DFT code, r²SCAN single point (9 atoms, 735 k-points): 8 s on 16 vCPUs (AMD EPYC).", "Our DFT code, r²SCAN relaxation (9 atoms, 396 k-points, 8 steps): 51 s on 4 vCPUs (AMD EPYC).", "Our DFT code, r²SCAN single point with band energies (9 atoms, 432 k-points, bands at 158 k-points): 32 s on 4 vCPUs (Intel Xeon Platinum 8488C).", "Our DFT code, r²SCAN single point with density of states (9 atoms, 225 k-points, 1,800-point k-mesh for the density of states): 34 s on 4 vCPUs (Intel Xeon Platinum 8488C).", "Our DFT code, r²SCAN+SOC single point with density of states (9 atoms, 225 k-points, 1,800-point k-mesh for the density of states): 2.4 min on 4 vCPUs (Intel Xeon Platinum 8259CL).", "Together these used 22 vCPU-minutes and 3 s of an H100."]}}